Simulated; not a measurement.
{"material": "amorphous MgO on 3C-SiC", "family": "amorphous insulators on silicon, germanium and other cubic channels", "design": {"channel": "3C-SiC", "host": "Mg", "guest": null, "share": 0.4, "nitrogen": 0}, "what": "one periodic stack of amorphous MgO and 3C-SiC(001), with two interfaces", "formula": "Mg52C60O72Si70", "method": "A stack is periodic, with two abrupt interfaces on 3C-SiC(001), and has no native oxide, interlayer, hydrogen or fixed charge. Both of the channel's faces end in Si. The insulator has just enough extra anions to take the electrons of the faces' cut bonds. The insulator was melted and quenched between the faces by the learned potential PET-MAD, with every mass set to 25 u, under restraints that keep the channel whole, its back bonds free of anions, the anions apart and the film unpolarised. Then r²SCAN relaxed it for up to about eight steps at one k-point, with the channel's inner planes held, and lined up the two sides by the potentials at their atoms. The insulator's edges are medians over 6 cells of the glass alone, which PET-MAD quenched and r²SCAN relaxed. They are from PBE0 with 1/ε∞ of exact exchange, in one snapshot of PET-MAD's zero-point and 300 K vibrations. The channel's edges are HSE06's at r²SCAN's lattice, with the valence edge raised as spin–orbit coupling raises r²SCAN's. The code is our DFT code, but for the channel's lattice and spin–orbit shift and the glass's ε∞, which are VASP's.", "check_against_measurements": {"summary": "This method failed its check, against internal photoemission from one group on 12 channels and photoemission from seven groups on silicon. Between channels, a change in the insulator's conduction edge over the channel's valence edge was 0.68 eV off (root mean square), where 0.5 was allowed and predicting no change gives 0.70. A change of insulator was 0.69 eV off for electrons, against 0.64, and 0.87 for holes, against 0.92. Without silica, both were about twice as far off as predicting no change. Against internal photoemission, the conduction edges of insulators other than silica lay 0.5 eV too low on silicon, on average, and 0.5 eV too high on germanium. Barriers for holes were 0.7 eV too high on average, and Al₂O₃'s and HfO₂'s on silicon 0.9 to 2.3 eV too high. Nine of the alloy channels weren't compared, SiGe among them. The channel's gap, which the barrier for electrons subtracts, is unchecked, as are the density, the permittivity and the bonds.", "properties": {}}, "caveats": ["The potential feels no long-range field, and it sets where the ions near the interface end up, and so the interface's dipole. Melting eight pairs again in r²SCAN moved their mean barriers by up to 0.7 eV, and the standard errors leave that out.", "A stack has a gap if r²SCAN gives it over 0.3 eV at its one k-point. The others are averaged in, and the mean is unsound if they are the majority.", "By our own rule, a cell is partly crystallised if its cations' strongest Bragg peak is over half a perfect crystal's. Glassy ones have 0.15 to 0.4 of it, and some lie between.", "The hybrid's gaps of these glasses can miss those of real films by about 2 eV either way. Silica's is 9.9 eV against a measured 8.9 (Afanas'ev and Stesmans, 2000)."], "this_stack": {"electron_barrier_ev": 2.96, "hole_barrier_ev": 0.48, "r2scan_gap_at_one_k_point_ev": 1.528}, "mean_of_all_stacks": {"electron_barrier_ev": 2.566, "hole_barrier_ev": 0.873, "percent_with_a_gap": 100.0}, "partly_crystallised": false, "strongest_bragg_peak_of_the_cations": 0.256, "mean_atom_of_the_channel_faces": {"bonds_to_insulator_anions": 2.0, "bonds_to_insulator_cations": 0.05, "bonds_along_the_face": 0.0, "share_with_under_four_bonds": 0.0}, "largest_force_left_ev_angstrom": 0.122, "quench_ps": 14.4, "structure_from_learned_potential": {"lattice_angstrom": [[8.708, 4.354, 0.0], [-4.354, 8.708, 0.0], [0.0, 0.0, 30.828]], "sites_fractional": [["Si", 0.026, 0.0075, 0.4287], ["Si", 0.3025, 0.099, 0.4162], ["Si", 0.2154, 0.4039, 0.4179], ["Si", 0.4879, 0.4946, 0.4185], ["Si", 0.3951, 0.797, 0.4167], ["Si", 0.6659, 0.9002, 0.4298], ["Si", 0.575, 0.1995, 0.4275], ["Si", 0.9292, 0.3179, 0.428], ["Si", 0.7686, 0.6052, 0.43], ["Si", 0.1194, 0.7002, 0.4232], ["C", 0.2538, 0.2518, 0.3846], ["C", 0.3494, 0.9472, 0.3841], ["C", 0.4472, 0.6467, 0.385], ["C", 0.5467, 0.3451, 0.3877], ["C", 0.6445, 0.0522, 0.3921], ["C", 0.7417, 0.7556, 0.3931], ["C", 0.8508, 0.4585, 0.3935], ["C", 0.9525, 0.154, 0.3936], ["C", 0.0499, 0.8505, 0.3917], ["C", 0.1546, 0.5536, 0.3862], ["Si", 0.0983, 0.2009, 0.3527], ["Si", 0.1964, 0.8986, 0.3517], ["Si", 0.2996, 0.6, 0.3502], ["Si", 0.4022, 0.2995, 0.3506], ["Si", 0.5025, 0.001, 0.352], ["Si", 0.6006, 0.7009, 0.3525], ["Si", 0.7018, 0.3991, 0.3545], ["Si", 0.7994, 0.1007, 0.3563], ["Si", 0.8968, 0.8012, 0.3557], ["Si", 0.9985, 0.5035, 0.3536], ["C", 0.15, 0.05, 0.3178], ["C", 0.45, 0.15, 0.3178], ["C", 0.35, 0.45, 0.3178], ["C", 0.65, 0.55, 0.3178], ["C", 0.55, 0.85, 0.3178], ["C", 0.85, 0.95, 0.3178], ["C", 0.75, 0.25, 0.3178], ["C", 0.05, 0.35, 0.3178], ["C", 0.95, 0.65, 0.3178], ["C", 0.25, 0.75, 0.3178], ["Si", 0.0, 0.0, 0.2825], ["Si", 0.3, 0.1, 0.2825], ["Si", 0.2, 0.4, 0.2825], ["Si", 0.5, 0.5, 0.2825], ["Si", 0.4, 0.8, 0.2825], ["Si", 0.7, 0.9, 0.2825], ["Si", 0.6, 0.2, 0.2825], ["Si", 0.9, 0.3, 0.2825], ["Si", 0.8, 0.6, 0.2825], ["Si", 0.1, 0.7, 0.2825], ["C", 0.25, 0.25, 0.2472], ["C", 0.35, 0.95, 0.2472], ["C", 0.45, 0.65, 0.2472], ["C", 0.55, 0.35, 0.2472], ["C", 0.65, 0.05, 0.2472], ["C", 0.75, 0.75, 0.2472], ["C", 0.85, 0.45, 0.2472], ["C", 0.95, 0.15, 0.2472], ["C", 0.05, 0.85, 0.2472], ["C", 0.15, 0.55, 0.2472], ["Si", 0.1, 0.2, 0.2119], ["Si", 0.2, 0.9, 0.2119], ["Si", 0.3, 0.6, 0.2119], ["Si", 0.4, 0.3, 0.2119], ["Si", 0.5, 1.0, 0.2119], ["Si", 0.6, 0.7, 0.2119], ["Si", 0.7, 0.4, 0.2119], ["Si", 0.8, 0.1, 0.2119], ["Si", 0.9, 0.8, 0.2119], ["Si", 1.0, 0.5, 0.2119], ["C", 0.15, 0.05, 0.1765], ["C", 0.45, 0.15, 0.1765], ["C", 0.35, 0.45, 0.1765], ["C", 0.65, 0.55, 0.1765], ["C", 0.55, 0.85, 0.1765], ["C", 0.85, 0.95, 0.1765], ["C", 0.75, 0.25, 0.1765], ["C", 0.05, 0.35, 0.1765], ["C", 0.95, 0.65, 0.1765], ["C", 0.25, 0.75, 0.1765], ["Si", 0.0, 0.0, 0.1412], ["Si", 0.3, 0.1, 0.1412], ["Si", 0.2, 0.4, 0.1412], ["Si", 0.5, 0.5, 0.1412], ["Si", 0.4, 0.8, 0.1412], ["Si", 0.7, 0.9, 0.1412], ["Si", 0.6, 0.2, 0.1412], ["Si", 0.9, 0.3, 0.1412], ["Si", 0.8, 0.6, 0.1412], ["Si", 0.1, 0.7, 0.1412], ["C", 0.25, 0.25, 0.1059], ["C", 0.35, 0.95, 0.1059], ["C", 0.45, 0.65, 0.1059], ["C", 0.55, 0.35, 0.1059], ["C", 0.65, 0.05, 0.1059], ["C", 0.75, 0.75, 0.1059], ["C", 0.85, 0.45, 0.1059], ["C", 0.95, 0.15, 0.1059], ["C", 0.05, 0.85, 0.1059], ["C", 0.15, 0.55, 0.1059], ["Si", 0.1037, 0.2019, 0.0696], ["Si", 0.2002, 0.9035, 0.0731], ["Si", 0.2994, 0.5984, 0.0714], ["Si", 0.4008, 0.3004, 0.0677], ["Si", 0.4987, 0.0042, 0.0724], ["Si", 0.6024, 0.6955, 0.0722], ["Si", 0.7012, 0.3985, 0.0676], ["Si", 0.8002, 0.1018, 0.0718], ["Si", 0.8997, 0.7986, 0.0733], ["Si", 0.997, 0.4991, 0.0695], ["C", 0.1573, 0.0489, 0.0352], ["C", 0.4533, 0.1477, 0.0316], ["C", 0.3505, 0.4541, 0.0303], ["C", 0.6554, 0.5527, 0.0307], ["C", 0.5485, 0.8491, 0.0415], ["C", 0.8535, 0.9485, 0.0394], ["C", 0.7515, 0.2428, 0.0312], ["C", 0.0518, 0.3501, 0.0309], ["C", 0.9438, 0.655, 0.0357], ["C", 0.2468, 0.753, 0.0398], ["Si", 0.0048, 0.9899, 0.0049], ["Si", 0.3084, 0.0779, 0.9967], ["Si", 0.191, 0.4303, 0.9954], ["Si", 0.4983, 0.5284, 0.9963], ["Si", 0.3983, 0.8017, 0.0088], ["Si", 0.6991, 0.8978, 0.0109], ["Si", 0.6092, 0.1719, 0.9946], ["Si", 0.9099, 0.2693, 0.9964], ["Si", 0.8015, 0.6298, 0.9945], ["Si", 0.0953, 0.7173, 0.0063], ["O", 0.1135, 0.6728, 0.6366], ["O", 0.6205, 0.5337, 0.4482], ["Mg", 0.9008, 0.4606, 0.8269], ["O", 0.7898, 0.6408, 0.6282], ["O", 0.0571, 0.6475, 0.4679], ["Mg", 0.2809, 0.6081, 0.5966], ["Mg", 0.4156, 0.8758, 0.5924], ["O", 0.7304, 0.7756, 0.9772], ["O", 0.9644, 0.9835, 0.4759], ["O", 0.0857, 0.6922, 0.7616], ["Mg", 0.876, 0.0616, 0.7734], ["O", 0.8622, 0.1579, 0.7191], ["O", 0.9111, 0.2905, 0.7929], ["O", 0.9549, 0.8333, 0.8521], ["Mg", 0.2508, 0.1148, 0.5611], ["Mg", 0.5591, 0.0253, 0.8186], ["Mg", 0.4452, 0.2748, 0.755], ["Mg", 0.6055, 0.2238, 0.6604], ["O", 0.8818, 0.3468, 0.9522], ["O", 0.1762, 0.0591, 0.4466], ["O", 0.9262, 0.8398, 0.5666], ["O", 0.4396, 0.6768, 0.9776], ["O", 0.4999, 0.9824, 0.8803], ["O", 0.2915, 0.1502, 0.951], ["O", 0.0306, 0.1563, 0.8725], ["O", 0.1014, 0.5562, 0.5499], ["Mg", 0.6256, 0.8835, 0.9176], ["O", 0.8483, 0.8674, 0.746], ["Mg", 0.1019, 0.3759, 0.5833], ["O", 0.3279, 0.5234, 0.7036], ["Mg", 0.222, 0.0556, 0.6685], ["O", 0.3392, 0.7426, 0.5482], ["Mg", 0.058, 0.8774, 0.7297], ["O", 0.0169, 0.9666, 0.6699], ["Mg", 0.7034, 0.3913, 0.925], ["O", 0.7143, 0.9452, 0.477], ["Mg", 0.863, 0.8371, 0.5046], ["O", 0.9602, 0.1199, 0.9763], ["O", 0.8306, 0.4708, 0.5509], ["Mg", 0.4592, 0.3442, 0.5728], ["O", 0.6206, 0.3475, 0.6117], ["Mg", 0.2998, 0.3446, 0.6676], ["O", 0.6324, 0.2439, 0.4735], ["Mg", 0.6264, 0.7248, 0.6598], ["Mg", 0.8728, 0.6507, 0.749], ["Mg", 0.8482, 0.2062, 0.8498], ["O", 0.7557, 0.0466, 0.8234], ["Mg", 0.0866, 0.2319, 0.7561], ["O", 0.548, 0.5175, 0.5411], ["O", 0.2921, 0.4037, 0.6056], ["Mg", 0.3469, 0.424, 0.8234], ["Mg", 0.4587, 0.0081, 0.7095], ["O", 0.4109, 0.1647, 0.6739], ["O", 0.5129, 0.438, 0.7892], ["Mg", 0.6192, 0.5474, 0.8336], ["Mg", 0.9348, 0.64, 0.5808], ["O", 0.52, 0.828, 0.4494], ["O", 0.361, 0.9281, 0.9779], ["O", 0.265, 0.7559, 0.4473], ["O", 0.0859, 0.3618, 0.4476], ["Mg", 0.6783, 0.522, 0.5906], ["O", 0.608, 0.3269, 0.7156], ["O", 0.137, 0.5862, 0.9772], ["O", 0.4392, 0.082, 0.7705], ["Mg", 0.5286, 0.5102, 0.729], ["Mg", 0.8021, 0.2707, 0.593], ["Mg", 0.2021, 0.6802, 0.5108], ["Mg", 0.1541, 0.5108, 0.7399], ["Mg", 0.873, 0.6884, 0.887], ["O", 0.6527, 0.0139, 0.9764], ["O", 0.4346, 0.7168, 0.6343], ["O", 0.5302, 0.4671, 0.9496], ["O", 0.0267, 0.5566, 0.8681], ["O", 0.2424, 0.9767, 0.6079], ["O", 0.9547, 0.3585, 0.6274], ["Mg", 0.4311, 0.7897, 0.849], ["Mg", 0.7669, 0.9718, 0.5859], ["O", 0.7757, 0.1059, 0.6362], ["O", 0.5945, 0.228, 0.9461], ["O", 0.351, 0.2985, 0.8754], ["O", 0.67, 0.6397, 0.7167], ["O", 0.8709, 0.3244, 0.4771], ["Mg", 0.0699, 0.869, 0.616], ["Mg", 0.18, 0.2277, 0.9031], ["O", 0.3497, 0.4536, 0.4471], ["O", 0.0842, 0.0317, 0.7765], ["O", 0.8559, 0.5912, 0.9466], ["O", 0.246, 0.86, 0.8318], ["Mg", 0.5283, 0.7168, 0.5286], ["O", 0.9471, 0.482, 0.7206], ["Mg", 0.7657, 0.8287, 0.8255], ["O", 0.6187, 0.9105, 0.6902], ["Mg", 0.6488, 0.8121, 0.7449], ["O", 0.7491, 0.3896, 0.8653], ["O", 0.7748, 0.1324, 0.5476], ["O", 0.4126, 0.5878, 0.8599], ["Mg", 0.9695, 0.4939, 0.5035], ["O", 0.4309, 0.1335, 0.4464], ["O", 0.4368, 0.1591, 0.5493], ["Mg", 0.2785, 0.9579, 0.7771], ["Mg", 0.801, 0.3381, 0.7382], ["Mg", 0.599, 0.0811, 0.5201], ["O", 0.6816, 0.7409, 0.8801], ["Mg", 0.375, 0.4698, 0.9086], ["Mg", 0.2902, 0.7118, 0.6793], ["Mg", 0.4491, 0.1545, 0.9069], ["O", 0.5989, 0.8806, 0.5613], ["O", 0.2318, 0.3586, 0.7759], ["O", 0.0851, 0.2112, 0.5495], ["Mg", 0.8103, 0.9868, 0.6879], ["Mg", 0.9363, 0.1543, 0.5134], ["Mg", 0.0153, 0.4805, 0.9257], ["Mg", 0.6886, 0.4151, 0.5046], ["Mg", 0.9393, 0.5308, 0.66], ["O", 0.0491, 0.8517, 0.9773], ["Mg", 0.9656, 0.1932, 0.6657], ["Mg", 0.0782, 0.9868, 0.8433], ["O", 0.7962, 0.6196, 0.8068], ["Mg", 0.0987, 0.7143, 0.8266], ["O", 0.5636, 0.8298, 0.8004], ["O", 0.1947, 0.3869, 0.944], ["O", 0.1459, 0.2321, 0.6918], ["O", 0.2787, 0.898, 0.7125], ["O", 0.8131, 0.6505, 0.4785]]}, "structure_after_r2scan": {"lattice_angstrom": [[8.708, 4.354, 0.0], [-4.354, 8.708, 0.0], [0.0, 0.0, 30.828]], "sites_fractional": [["Si", 0.0244, 0.0037, 0.4286], ["Si", 0.3013, 0.0986, 0.4161], ["Si", 0.2144, 0.4028, 0.4178], ["Si", 0.4881, 0.4944, 0.4187], ["Si", 0.3944, 0.7974, 0.4167], ["Si", 0.6673, 0.8998, 0.4295], ["Si", 0.5756, 0.1982, 0.4276], ["Si", 0.9276, 0.3146, 0.428], ["Si", 0.7692, 0.6034, 0.4303], ["Si", 0.1192, 0.6977, 0.4238], ["C", 0.2534, 0.2512, 0.3843], ["C", 0.3486, 0.9472, 0.3837], ["C", 0.4471, 0.6466, 0.3849], ["C", 0.547, 0.345, 0.3876], ["C", 0.6449, 0.0518, 0.3917], ["C", 0.7422, 0.7543, 0.3928], ["C", 0.8503, 0.4568, 0.3934], ["C", 0.9517, 0.1518, 0.3933], ["C", 0.0499, 0.8481, 0.3915], ["C", 0.1545, 0.5527, 0.3859], ["Si", 0.0978, 0.2003, 0.3531], ["Si", 0.196, 0.8982, 0.3521], ["Si", 0.2995, 0.6, 0.3505], ["Si", 0.4024, 0.2992, 0.351], ["Si", 0.5022, 0.001, 0.3524], ["Si", 0.6006, 0.7007, 0.353], ["Si", 0.7017, 0.399, 0.3549], ["Si", 0.7991, 0.1, 0.3565], ["Si", 0.8966, 0.8002, 0.356], ["Si", 0.9982, 0.5028, 0.354], ["C", 0.15, 0.05, 0.3178], ["C", 0.45, 0.15, 0.3178], ["C", 0.35, 0.45, 0.3178], ["C", 0.65, 0.55, 0.3178], ["C", 0.55, 0.85, 0.3178], ["C", 0.85, 0.95, 0.3178], ["C", 0.75, 0.25, 0.3178], ["C", 0.05, 0.35, 0.3178], ["C", 0.95, 0.65, 0.3178], ["C", 0.25, 0.75, 0.3178], ["Si", 0.0, 0.0, 0.2825], ["Si", 0.3, 0.1, 0.2825], ["Si", 0.2, 0.4, 0.2825], ["Si", 0.5, 0.5, 0.2825], ["Si", 0.4, 0.8, 0.2825], ["Si", 0.7, 0.9, 0.2825], ["Si", 0.6, 0.2, 0.2825], ["Si", 0.9, 0.3, 0.2825], ["Si", 0.8, 0.6, 0.2825], ["Si", 0.1, 0.7, 0.2825], ["C", 0.25, 0.25, 0.2472], ["C", 0.35, 0.95, 0.2472], ["C", 0.45, 0.65, 0.2472], ["C", 0.55, 0.35, 0.2472], ["C", 0.65, 0.05, 0.2472], ["C", 0.75, 0.75, 0.2472], ["C", 0.85, 0.45, 0.2472], ["C", 0.95, 0.15, 0.2472], ["C", 0.05, 0.85, 0.2472], ["C", 0.15, 0.55, 0.2472], ["Si", 0.1, 0.2, 0.2119], ["Si", 0.2, 0.9, 0.2119], ["Si", 0.3, 0.6, 0.2119], ["Si", 0.4, 0.3, 0.2119], ["Si", 0.5, 1.0, 0.2119], ["Si", 0.6, 0.7, 0.2119], ["Si", 0.7, 0.4, 0.2119], ["Si", 0.8, 0.1, 0.2119], ["Si", 0.9, 0.8, 0.2119], ["Si", 1.0, 0.5, 0.2119], ["C", 0.15, 0.05, 0.1765], ["C", 0.45, 0.15, 0.1765], ["C", 0.35, 0.45, 0.1765], ["C", 0.65, 0.55, 0.1765], ["C", 0.55, 0.85, 0.1765], ["C", 0.85, 0.95, 0.1765], ["C", 0.75, 0.25, 0.1765], ["C", 0.05, 0.35, 0.1765], ["C", 0.95, 0.65, 0.1765], ["C", 0.25, 0.75, 0.1765], ["Si", 0.0, 0.0, 0.1412], ["Si", 0.3, 0.1, 0.1412], ["Si", 0.2, 0.4, 0.1412], ["Si", 0.5, 0.5, 0.1412], ["Si", 0.4, 0.8, 0.1412], ["Si", 0.7, 0.9, 0.1412], ["Si", 0.6, 0.2, 0.1412], ["Si", 0.9, 0.3, 0.1412], ["Si", 0.8, 0.6, 0.1412], ["Si", 0.1, 0.7, 0.1412], ["C", 0.25, 0.25, 0.1059], ["C", 0.35, 0.95, 0.1059], ["C", 0.45, 0.65, 0.1059], ["C", 0.55, 0.35, 0.1059], ["C", 0.65, 0.05, 0.1059], ["C", 0.75, 0.75, 0.1059], ["C", 0.85, 0.45, 0.1059], ["C", 0.95, 0.15, 0.1059], ["C", 0.05, 0.85, 0.1059], ["C", 0.15, 0.55, 0.1059], ["Si", 0.1034, 0.2014, 0.0694], ["Si", 0.2005, 0.9027, 0.0727], ["Si", 0.2994, 0.5979, 0.071], ["Si", 0.4009, 0.2997, 0.0675], ["Si", 0.499, 0.0032, 0.072], ["Si", 0.6028, 0.6951, 0.0717], ["Si", 0.7011, 0.3978, 0.0673], ["Si", 0.8002, 0.1009, 0.0714], ["Si", 0.8996, 0.7981, 0.0729], ["Si", 0.9973, 0.499, 0.0692], ["C", 0.1562, 0.0481, 0.0357], ["C", 0.4527, 0.1469, 0.032], ["C", 0.3505, 0.4531, 0.0307], ["C", 0.6561, 0.5516, 0.0307], ["C", 0.5489, 0.8484, 0.0414], ["C", 0.8532, 0.9476, 0.0394], ["C", 0.7503, 0.2421, 0.0315], ["C", 0.0515, 0.3497, 0.0314], ["C", 0.9444, 0.6544, 0.0357], ["C", 0.2472, 0.7522, 0.0398], ["Si", 0.0045, 0.9897, 0.0047], ["Si", 0.3072, 0.0769, 0.9972], ["Si", 0.1915, 0.4279, 0.9954], ["Si", 0.4984, 0.5266, 0.9962], ["Si", 0.3987, 0.8008, 0.0085], ["Si", 0.6993, 0.8967, 0.0103], ["Si", 0.6079, 0.1706, 0.9944], ["Si", 0.9087, 0.2693, 0.9967], ["Si", 0.803, 0.6287, 0.9938], ["Si", 0.0961, 0.7161, 0.0059], ["O", 0.1077, 0.6572, 0.637], ["O", 0.6201, 0.5331, 0.4485], ["Mg", 0.9025, 0.4452, 0.8266], ["O", 0.7864, 0.6256, 0.6294], ["O", 0.0585, 0.6405, 0.4681], ["Mg", 0.2766, 0.5938, 0.598], ["Mg", 0.4119, 0.8639, 0.5942], ["O", 0.7307, 0.7743, 0.9767], ["O", 0.9647, 0.9749, 0.4757], ["O", 0.0837, 0.6789, 0.7625], ["Mg", 0.873, 0.0511, 0.7749], ["O", 0.8552, 0.1434, 0.7201], ["O", 0.9091, 0.2732, 0.794], ["O", 0.9525, 0.8195, 0.8527], ["Mg", 0.2491, 0.1036, 0.5623], ["Mg", 0.5561, 0.0112, 0.8196], ["Mg", 0.4441, 0.2615, 0.7578], ["Mg", 0.6034, 0.207, 0.6617], ["O", 0.8789, 0.3473, 0.9529], ["O", 0.174, 0.0582, 0.4457], ["O", 0.9244, 0.8274, 0.5676], ["O", 0.4407, 0.6752, 0.9779], ["O", 0.4988, 0.9724, 0.8815], ["O", 0.2883, 0.148, 0.9516], ["O", 0.0267, 0.1414, 0.8749], ["O", 0.101, 0.5453, 0.5506], ["Mg", 0.6307, 0.8744, 0.9165], ["O", 0.8431, 0.8538, 0.7487], ["Mg", 0.0997, 0.3627, 0.5839], ["O", 0.3236, 0.5084, 0.7043], ["Mg", 0.2185, 0.0401, 0.6697], ["O", 0.3365, 0.7301, 0.5497], ["Mg", 0.0537, 0.8646, 0.7318], ["O", 0.0133, 0.9508, 0.6719], ["Mg", 0.7003, 0.3851, 0.9249], ["O", 0.7165, 0.9426, 0.4765], ["Mg", 0.8601, 0.832, 0.506], ["O", 0.9597, 0.1204, 0.9765], ["O", 0.8301, 0.4615, 0.5513], ["Mg", 0.4575, 0.3283, 0.5745], ["O", 0.6203, 0.3296, 0.6124], ["Mg", 0.2975, 0.3276, 0.6687], ["O", 0.633, 0.2387, 0.4737], ["Mg", 0.6224, 0.709, 0.6613], ["Mg", 0.8706, 0.6369, 0.7504], ["Mg", 0.846, 0.1939, 0.8514], ["O", 0.7527, 0.0339, 0.8253], ["Mg", 0.0871, 0.2176, 0.758], ["O", 0.5463, 0.502, 0.5426], ["O", 0.2895, 0.3885, 0.6066], ["Mg", 0.3444, 0.4147, 0.8243], ["Mg", 0.455, 0.9945, 0.7105], ["O", 0.408, 0.1459, 0.6726], ["O", 0.5118, 0.4267, 0.7907], ["Mg", 0.6176, 0.5388, 0.8341], ["Mg", 0.934, 0.6277, 0.5827], ["O", 0.5206, 0.8313, 0.448], ["O", 0.3597, 0.9277, 0.9784], ["O", 0.2649, 0.7548, 0.447], ["O", 0.084, 0.3596, 0.4466], ["Mg", 0.6784, 0.5045, 0.5921], ["O", 0.6019, 0.3115, 0.7168], ["O", 0.1383, 0.584, 0.9774], ["O", 0.4357, 0.068, 0.7716], ["Mg", 0.5238, 0.4957, 0.73], ["Mg", 0.8005, 0.2516, 0.5947], ["Mg", 0.1989, 0.6731, 0.5123], ["Mg", 0.1514, 0.4966, 0.7412], ["Mg", 0.8658, 0.6687, 0.8833], ["O", 0.6539, 0.0138, 0.9764], ["O", 0.4299, 0.7035, 0.6355], ["O", 0.5288, 0.4636, 0.9497], ["O", 0.0282, 0.5417, 0.8676], ["O", 0.2365, 0.9636, 0.6083], ["O", 0.9531, 0.3426, 0.628], ["Mg", 0.4286, 0.7764, 0.8507], ["Mg", 0.7644, 0.9571, 0.5875], ["O", 0.7746, 0.0898, 0.6372], ["O", 0.5907, 0.2251, 0.946], ["O", 0.3487, 0.2878, 0.8758], ["O", 0.6666, 0.6243, 0.7182], ["O", 0.87, 0.3176, 0.4769], ["Mg", 0.0654, 0.8549, 0.618], ["Mg", 0.1762, 0.2207, 0.9034], ["O", 0.3491, 0.4524, 0.4463], ["O", 0.0821, 0.0178, 0.7781], ["O", 0.8592, 0.5914, 0.9462], ["O", 0.2443, 0.8479, 0.8336], ["Mg", 0.5256, 0.7004, 0.533], ["O", 0.9433, 0.4667, 0.7222], ["Mg", 0.7653, 0.8184, 0.8251], ["O", 0.6148, 0.8958, 0.6911], ["Mg", 0.6442, 0.7975, 0.7457], ["O", 0.7503, 0.38, 0.8659], ["O", 0.7758, 0.1166, 0.548], ["O", 0.4067, 0.5762, 0.8609], ["Mg", 0.9685, 0.4872, 0.5044], ["O", 0.43, 0.1345, 0.4456], ["O", 0.4349, 0.1455, 0.549], ["Mg", 0.2765, 0.9425, 0.7784], ["Mg", 0.7956, 0.3232, 0.7397], ["Mg", 0.5986, 0.0691, 0.5211], ["O", 0.6748, 0.7262, 0.8796], ["Mg", 0.3717, 0.4586, 0.9092], ["Mg", 0.2861, 0.6973, 0.681], ["Mg", 0.4469, 0.1446, 0.9074], ["O", 0.5969, 0.8681, 0.562], ["O", 0.2311, 0.3459, 0.7771], ["O", 0.0875, 0.2032, 0.5475], ["Mg", 0.8067, 0.9715, 0.6895], ["Mg", 0.9349, 0.1456, 0.5135], ["Mg", 0.0158, 0.4775, 0.9261], ["Mg", 0.6884, 0.4068, 0.5058], ["Mg", 0.9363, 0.5148, 0.6615], ["O", 0.05, 0.8514, 0.9776], ["Mg", 0.9626, 0.1784, 0.6676], ["Mg", 0.0757, 0.9732, 0.8449], ["O", 0.7984, 0.6071, 0.8089], ["Mg", 0.0984, 0.7014, 0.8274], ["O", 0.5598, 0.8159, 0.8014], ["O", 0.1938, 0.3822, 0.9444], ["O", 0.1433, 0.2162, 0.6935], ["O", 0.276, 0.8833, 0.7137], ["O", 0.8157, 0.6462, 0.4784]]}, "definitions": "The barrier for holes is the channel's valence edge less the insulator's, and that for electrons is the insulator's conduction edge less the channel's. By our own rule, the glass's valence edge passes over one filled level for every 20 anions, which in oxides usually puts it 0.2 to 0.7 eV under the highest, and with nitrogen can put it further. Its conduction edge passes over up to as many empty levels that are spread over fewer than ten atoms.", "run_times": ["r²SCAN and HSE06 on the channel's crystal in our DFT code (8 atoms): 9 s on 16 vCPUs (AMD EPYC).", "melt, quench and vibrations of the glass with PET-MAD, 6 runs (132 atoms): 2,167 to 2,276 s each on 4 vCPUs (AMD EPYC).", "r²SCAN relaxation of the glass in our DFT code, 6 runs (132 atoms): 111 to 925 s each on 16 vCPUs (AMD EPYC, Intel Xeon).", "levels of the glass in our DFT code, once with HSE06 and twice with dielectric-dependent PBE0, 6 runs (132 atoms): 323 to 548 s each on 16 vCPUs (AMD EPYC).", "melt and quench of the insulator on the channel with PET-MAD, 10 runs (254 atoms): 900 to 1,434 s each on 16 vCPUs (AMD EPYC, Intel Xeon).", "r²SCAN relaxation of the stack in our DFT code, 10 runs (254 atoms): 75 to 150 s each on 16 vCPUs (AMD EPYC, Intel Xeon)."]}